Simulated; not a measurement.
{"formula": "CuGaAl2", "space_group": "Cmcm", "property": "Bader charges", "method": {"name": "r²SCAN, with Bader's analysis of the density", "program": "our DFT code", "known_error": "In our tests on over 100 crystals, our DFT code's and VASP's mean charges of an element differed by 0.01 e in the median, and by about 0.3 e at most, in perchlorates, where our DFT code's match a calculation with all the electrons."}, "notes": ["A Bader charge is not an oxidation state: in a salt it's usually smaller, and in an alloy it also counts how the atoms share the space.", "Our own script averages the atoms' charges, and gives any maximum of the density on a bond between two like atoms of a non-metal or metalloid to those atoms.", "Electrons between the atoms, as in an electride, count as an atom's unless the density has a maximum there."], "values": {"mean_charges_e": {"Cu": -2.08, "Ga": 0.03, "Al": 1.03}, "mean_basin_volumes_Å3": {"Cu": 21.6, "Ga": 17.5, "Al": 11.6}}, "structure": {"cell": {"a": 3.797, "b": 8.852, "c": 7.416}, "sites": [["Cu", "4c", 0, 0.231, 0.25], ["Ga", "4c", 0, 0.9435, 0.25], ["Al", "8f", 0, 0.3563, 0.5529]], "relaxed_in": "r²SCAN", "starting_structure": "a calculated one from the Alexandria database"}, "ground_state": {"method": "r²SCAN", "program": "our DFT code", "energy_above_hull_meV_per_atom": 133, "magnetic_order": "none"}, "run_times": {"this_property": ["Our DFT code, r²SCAN single point with Bader charges (8 atoms, 800 k-points): 59 s on 4 vCPUs (Intel Xeon)."]}}